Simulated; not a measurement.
{"formula": "K4PdO4", "space_group": "I4/m", "property": "orbital make-up of the electronic states", "method": {"name": "r²SCAN, with Löwdin's projections of the states", "program": "our DFT code", "known_error": "In our tests on 61 crystals, our DFT code and VASP agreed within 0.05 eV on a centre and 1 point on a share nine times in ten, but another choice of orbitals often changes a share by 10 to 60% of itself, and typically moves a centre by 0.1 eV, or by 0.3 for an early metal's d and 0.7 for a metal's p."}, "notes": ["Our DFT code projects the states on free atoms' orbitals, made orthogonal by Löwdin's method, and our own script averages over energy, so counts and shares are approximate.", "A shell's centre is the mean energy of the middle 80% of its filled states, over all its element's atoms, and its marks are the means around their 10% and 90% points. Its count includes its share of the bonds, so a formally empty shell has one too.", "What a shell has below the lowest energy that is counted, as in the 2s bands of N, O and F, is left out, so its count can be short.", "Energies are from the Fermi level, and states are counted down to −12 eV, or −17 for K 3p. A shell may have gaps between its marks, so its centre is a mean and needn't be a level. Weight in a distant band can pull a mark far out, and the centre too.", "Densities of states are of both spins, and are converged to about 5%, except beside narrow peaks and in dips. Those at the Fermi level are averaged over about 0.1 eV, so beside a steep edge they take in its tail.", "The empty d shell of K isn't projected on, though those of Ca, Sr and Ba are. So the other atoms' figures take in part of that weight, and can read up to about a fifth higher than they would beside one of those three.", "The rest of the states lies in shells that aren't named, such as most elements' outer s, or in no orbital, as between the atoms. Most metals' empty p shells aren't projected on, so their neighbours' counts and shares take in part of that weight.", "The remaining notes are on the crystal's structure and ground state.", "Without a U, r²SCAN can turn an insulating oxide or halide with moments into a metal.", "r²SCAN can give a metal moments that are too large, or that the real one lacks, and can choose the wrong order."], "caution": "The crystal's structure or ground state is in some doubt; see the notes after the results.", "values": {"filled_shells": {"K 3p": {"electrons_per_atom": 5.9, "centre_eV": -13.18, "lower_mark_eV": -13.5, "upper_mark_eV": -13.0}, "Pd 4d": {"electrons_per_atom": 8.0, "centre_eV": -3.96, "lower_mark_eV": -5.5, "upper_mark_eV": -1.1}, "O 2p": {"electrons_per_atom": 5.0, "centre_eV": -2.06, "lower_mark_eV": -4.7, "upper_mark_eV": -0.7}}, "states_at_the_fermi_level_per_eV_per_atom": 0.52, "mean_states_per_eV_per_atom_in_ranges_from_the_fermi_level": {"−1.5 to 0 eV": 0.68, "−0.3 to 0 eV": 0.37, "0 to 0.3 eV": 0.7, "0 to 1.5 eV": 0.15}, "shares_at_the_fermi_level_percent": {"O 2p": 67, "Pd 4d": 28, "the rest": 5}, "states_at_the_fermi_level_per_eV_per_atom_of_its_element": {"Pd 4d": 1.29, "O 2p": 0.78}}, "structure": {"cell": {"a": 7.82, "c": 5.316}, "sites": [["K", "8h", 0.2043, 0.4081, 0], ["Pd", "2a", 0, 0, 0], ["O", "8h", 0.0763, 0.763, 0]], "relaxed_in": "r²SCAN", "starting_structure": "a calculated one, made by putting other elements into a structure from the Materials Project or the Crystallography Open Database and relaxing it with the learned potential PET-OMat"}, "ground_state": {"method": "r²SCAN", "program": "our DFT code", "energy_above_hull_meV_per_atom": 42, "magnetic_order": "ferromagnetic"}, "notes_on_the_results": {"notes": ["Within 1.5 eV of the Fermi level the density of states, per eV and atom and averaged over about 0.1 eV, is highest (1.47) at −1.00 eV. It stays above half of that from −1.28 to −0.73 eV. Within 1.5 eV of the Fermi level it is lowest (0.000) at +1.45 eV.", "The remaining notes are on the crystal's structure and ground state.", "The Pd ions lie on a symmetry axis and, by a rough count from the net moment, may have their d level partly filled. Uniform strains that split it led to no clearly lower state, but no run started from a Jahn–Teller distortion that alternates from ion to ion. So r²SCAN could have missed a gap that needs such a distortion, or an order of the orbitals or charges."]}, "run_times": {"this_property": ["Our DFT code, r²SCAN single point with density of states (9 atoms, 8×8×8 k-mesh, 15×15×15 k-mesh for the density of states, spin-polarised): 70 s on 16 vCPUs (Intel Xeon)."]}}